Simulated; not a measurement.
{"formula": "La2Rh3PtGa4", "space_group": "P-4m2", "property": "orbital make-up of the electronic states", "method": {"name": "r²SCAN, with Löwdin's projections of the states", "program": "our DFT code", "known_error": "In our tests on 61 crystals, our DFT code and VASP agreed within 0.05 eV on a centre and 1 point on a share nine times in ten, but another choice of orbitals often changes a share by 10 to 60% of itself, and typically moves a centre by 0.1 eV, or by 0.3 for an early metal's d and 0.7 for a metal's p."}, "notes": ["Our DFT code projects the states on free atoms' orbitals, made orthogonal by Löwdin's method, and our own script averages over energy, so counts and shares are approximate.", "A shell's centre is the mean energy of the middle 80% of its filled states, over all its element's atoms, and its marks are the means around their 10% and 90% points. Its count includes its share of the bonds, so a formally empty shell has one too.", "Energies are from the Fermi level, and states are counted down to −12 eV, or −17 for La 5d, Ga 4s and Ga 4p. A shell may have gaps between its marks, so its centre is a mean and needn't be a level. Weight in a distant band can pull a mark far out, and the centre too.", "Densities of states are of both spins, and are converged to about 5%, except beside narrow peaks and in dips. Those at the Fermi level are averaged over about 0.1 eV, so beside a steep edge they take in its tail.", "The rest of the states lies in shells that aren't named, such as most elements' outer s, or in no orbital, as between the atoms. Most metals' empty p shells aren't projected on, so their neighbours' counts and shares take in part of that weight.", "The d shell of La is wide enough to take in part of the neighbours' states, so its weight in the filled states and at the Fermi level can be too high.", "The f shell of La is empty in the free atom, so its count is mixed in from other states, and its weight in the filled states and at the Fermi level depends much on the projection.", "These states are calculated without spin–orbit coupling, which would split Pt 5d."], "values": {"filled_shells": {"La 5d": {"electrons_per_atom": 2.0, "centre_eV": -2.8, "lower_mark_eV": -6.9, "upper_mark_eV": -0.4}, "La 4f": {"electrons_per_atom": 0.2, "centre_eV": -1.94, "lower_mark_eV": -4.7, "upper_mark_eV": -0.3}, "Rh 4d": {"electrons_per_atom": 8.4, "centre_eV": -2.52, "lower_mark_eV": -4.3, "upper_mark_eV": -1.3}, "Pt 5d": {"electrons_per_atom": 8.9, "centre_eV": -3.82, "lower_mark_eV": -5.3, "upper_mark_eV": -2.2}, "Ga 4s": {"electrons_per_atom": 1.1, "centre_eV": -6.9, "lower_mark_eV": -8.5, "upper_mark_eV": -2.4}, "Ga 4p": {"electrons_per_atom": 2.0, "centre_eV": -3.08, "lower_mark_eV": -6.0, "upper_mark_eV": -0.5}}, "states_at_the_fermi_level_per_eV_per_atom": 0.5, "mean_states_per_eV_per_atom_in_ranges_from_the_fermi_level": {"−1.5 to 0 eV": 0.47, "−0.3 to 0 eV": 0.46, "0 to 0.3 eV": 0.66, "0 to 1.5 eV": 0.6}, "shares_at_the_fermi_level_percent": {"Ga 4p": 33, "Rh 4d": 25, "La 5d": 25, "Ga 4s": 4, "La 4f": 3, "Pt 5d": 3, "the rest": 6}, "states_at_the_fermi_level_per_eV_per_atom_of_its_element": {"La 5d": 0.63, "La 4f": 0.088, "Rh 4d": 0.42, "Pt 5d": 0.14, "Ga 4s": 0.054, "Ga 4p": 0.42}}, "structure": {"cell": {"a": 4.279, "c": 10.334}, "sites": [["La", "2g", 0, 0.5, 0.2487], ["Rh", "1a", 0, 0, 0], ["Rh", "2g", 0, 0.5, 0.6287], ["Pt", "1b", 0.5, 0.5, 0], ["Ga", "1c", 0.5, 0.5, 0.5], ["Ga", "1d", 0, 0, 0.5], ["Ga", "2g", 0, 0.5, 0.8718]], "relaxed_in": "r²SCAN", "starting_structure": "a calculated one from the Alexandria database"}, "ground_state": {"method": "r²SCAN", "program": "our DFT code", "energy_above_hull_meV_per_atom": 43, "magnetic_order": "none"}, "notes_on_the_results": {"notes": ["Within 1.5 eV of the Fermi level the density of states, per eV and atom and averaged over about 0.1 eV, is highest (0.84) at +0.45 eV. It stays above half of that from −0.78 to +1.18 eV. Within 1.5 eV of the Fermi level it is lowest (0.34) at −1.05 eV."]}, "run_times": {"this_property": ["Our DFT code, r²SCAN single point with density of states (10 atoms, 256 k-points, 1,575-point k-mesh for the density of states): 31 s on 16 vCPUs (AMD EPYC)."]}}